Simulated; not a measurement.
{"formula": "NbSb2", "space_group": "C2/m", "property": "surface energy and work function", "of": {"face": "(2 0 -1)", "termination": "Sb, with Sb at 0.32 Å and Nb at 0.95 Å beneath it as cut"}, "method": {"name": "r²SCAN on a slab", "program": "dft", "known_error": "In our r²SCAN tests, work functions were 0.2 eV too low on average and up to 0.7 (37 faces of 16 crystals), and five elements' mean surface energies within 21% of measurement; compounds' are untested."}, "notes": ["The surface stress is rough: in our test on one face of a metal, it went from 0.8 to 1.9 N/m with the mesh and the thickness.", "The cut breaks 7.4 Nb–Sb (3.00 Å) and 3.7 Sb–Sb (2.81 Å) bonds per nm², for the two new faces together.", "The slab is bare and stoichiometric. A learned potential (PET-OMat) chose its cut and starting positions, from which r²SCAN relaxed it. A reconstruction may have been missed, and no other thickness was tried.", "The values leave out spin–orbit coupling."], "caution": "The crystal's structure or ground state is in some doubt; see the notes after the results.", "structure": {"cell": {"a": 10.283, "b": 3.677, "c": 8.401, "beta": 120.07}, "sites": [["Nb", "4i", 0.1519, 0, 0.1907], ["Sb", "4i", 0.1489, 0, 0.5355], ["Sb", "4i", 0.4047, 0, 0.1093]], "relaxed_in": "r²SCAN", "starting_structure": "a measured one from the Crystallography Open Database", "slab": {"atoms": 18, "thickness_A": 15.3, "surface_cell": {"a": 3.68, "b": 7.56, "gamma": 75.9}}}, "values": {"surface_energy_J_per_m2": 0.79, "work_function_eV": 4.79, "tensile_surface_stress_averaged_over_directions_N_per_m": 1.3, "outer_atoms_move_out_from_slab_middle_A": {"Sb": -0.04}}, "ground_state": {"method": "r²SCAN", "program": "dft", "energy_above_hull_meV_per_atom": 0, "magnetic_order": "none"}, "notes_on_the_results": {"notes": ["The remaining notes are on the crystal's structure and ground state.", "Learned potentials relaxed some other structures of this formula and put them higher, and DFT didn't calculate them, so one may still be lower."]}, "run_times": {"this_property": ["The learned potential PET-OMat, first guess at the structure, which DFT may not use (6 atoms): 9 s on 4 vCPUs (AMD EPYC).", "The learned potential PET-OMat, screening and relaxations of candidate slabs, 3 runs (at most 112 atoms): from 38 s (1 face) to 94 s (13 faces) on 16 vCPUs, summing to 2.9 min.", "r²SCAN relaxation in a fixed cell, 3 runs (cell with vacuum, 6 steps): from 18 s (12 atoms, 100 k-points) to 40 s (24 atoms, 40 k-points) on 16 vCPUs (AMD EPYC), summing to 84 s.", "r²SCAN single point, 6 runs: from 21 s (12 atoms, 225 k-points, cell with vacuum) to 34 s (24 atoms, 90 k-points, cell with vacuum) on 16 vCPUs (AMD EPYC), summing to 2.8 min.", "Together these used 1.9 vCPU-hours.", "These runs were for 3 cuts of its faces together."]}}